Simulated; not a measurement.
{"fragment": "AlH2F", "formula": "AlH2F", "face": "RhAl(110)", "about": "Part of a network of reactions for the thermal atomic layer deposition of RhAl on itself. The slab was cut from the crystal at rev-vdW-DF2's lattice (a = 2.990 Å), and is 6.4 Å thick, with its lowest 50% of atoms held and Al and Rh outermost. In rev-vdW-DF2 it had the lowest surface energy of 8 endings of 5 low-index faces that aren't polar, each in its smallest cell, at chemical potentials midway between those of the film's equilibria with its two neighbouring solids. In rev-vdW-DF2's tests of this slab with Cl, CO and an adatom, a finer k-mesh than the energies' moved an energy of adsorption by up to 0.04 eV (2.3%), a wider cell (where the site was the same) by 0.009 eV (0.5%), and more held layers by 0.06 eV (3.7%), where the percentages are of those energies' mean size.", "method": "Plane-wave PAW DFT. rev-vdW-DF2 made the structures and vibrations, from starts that learned potentials proposed, and r²SCAN+rVV10, optB88-vdW and RPBE are single points on those structures. optB88-vdW is close kin to rev-vdW-DF2, so their agreement shows little, and RPBE has no dispersion, so it binds large fragments too weakly. A star marks what is adsorbed. Each fragment is alone in its cell on a clean face, where a film that grows is crowded and rough. Energies are electronic, with no zero-point energy unless they say so. The slab is Al32Rh32, with its lowest 32 atoms held, in a cell of 1.01 nm² by 22.5 Å, with a dipole correction. Its k-mesh is 2×2 shifted for structures and 3×3 for energies, which are extrapolated from a Gaussian smearing of 0.2 eV. Each energy had a search for lower electronic states. rev-vdW-DF2's also tested for a magnet, and the other methods have spin only where it found one. Free molecules and solids were relaxed in rev-vdW-DF2 too, in cells and meshes of their own, and each method has one cutoff for them and the slab. Atoms count as bonded within 1.22 times the sum of their covalent radii plus 0.1 Å, and hollows of different stacking aren't told apart. Wavenumbers are with the slab held still, so by the reduced mass the stretch of a bond to one of its atoms is too low, by up to about half where that atom is much the lighter.", "search": "The learned potential PET-MAD relaxed 40 starts, which were made by docking it at random sites. It then tried 16 changes to the lowest. Another learned potential relaxed 96 more starts. DFT relaxed 2 of the proposed structures.", "known_errors": ["Against 9 binding energies of H, O and small molecules on Ru, Rh and Ir, derived from measurements, the mean absolute error was 0.33 eV (29% of the mean size) in rev-vdW-DF2, 0.49 (43%) in r²SCAN+rVV10, 0.33 (29%) in optB88-vdW and 0.29 (25%) in RPBE. In rev-vdW-DF2, all of them were too strong. RPBE's error is mostly that of NH₃ and two alkanes, which it binds too weakly or not at all. In rev-vdW-DF2, 7 differences between them of over 0.2 eV (0.61 on average) were 25% off, and 100% had the right sign. So rev-vdW-DF2 missed our pass mark (0.2 eV and 25%, with differences under 50% off and 85% right in sign). Trends between faces are barely tested. No measured case had a halogen, a precursor or a large ligand, or was on Mo or a compound.", "In all 26 whole reactions that were checked against tabulated enthalpies (of metal halides, carbonyls and RuO₄), all four methods put the way from the gaseous precursor to the film too far uphill, by a mean 1.6 to 1.9 eV a molecule (47% to 57% of the mean size). Their spread doesn't show this error, and how it's shared among the steps is unknown.", "A random 75 early fragments were searched again, about three times as hard and from another seed. In rev-vdW-DF2 that found a state over 0.1 eV lower (3% of a mean formation energy) in 6 of them, by at most 0.8 eV. The larger ones among them had had about 50 to 65 starts on PET-MAD, where later ones have 112."], "first_starts_that_became_something_else_on_PET-MAD": {"AlHF* + H*": 9, "AlF* + 2 H*": 3}, "adsorption_energy_eV": {"reaction": "AlH2F(g) → AlH2F*", "rev-vdW-DF2": -3.07, "r²SCAN+rVV10": -3.59, "optB88-vdW": -2.87, "RPBE": -2.58, "range": "1.01 eV, 33% of their mean size (0.72 eV without RPBE)", "signs": "agree"}, "formation_energy_eV": {"reaction": "Al(solid) + HF(g) + 0.5 H2(g) → AlH2F*", "rev-vdW-DF2": -3.51, "r²SCAN+rVV10": -3.91, "optB88-vdW": -3.54, "RPBE": -3.0, "range": "0.91 eV, 26% of their mean size (0.40 eV without RPBE)", "signs": "agree"}, "desorption": {"about": "Whole, by detailed balance with an ideal gas, assuming that every collision sticks with no barrier, on 15 sites a nm². It may react sooner. The adsorbate's atoms vibrate harmonically on a rigid slab, with imaginary modes and those under 50 cm⁻¹ raised to that, which understates the entropy of what is loosely bound.", "°C": [200, 300, 400], "rev-vdW-DF2_zero_point_change_on_adsorbing_eV": 0.01, "free_energy_of_adsorption_at_10_Pa_eV": {"rev-vdW-DF2": [-1.91, -1.67, -1.44], "r²SCAN+rVV10": [-2.42, -2.19, -1.96], "optB88-vdW": [-1.71, -1.47, -1.24], "RPBE": [-1.42, -1.19, -0.96]}, "log10_rate_constant_per_s": {"rev-vdW-DF2": [-16.2, -10.7, -6.8], "r²SCAN+rVV10": [-21.7, -15.2, -10.7], "optB88-vdW": [-14.1, -8.9, -5.3], "RPBE": [-11.1, -6.4, -3.2], "range": [10.6, 8.8, 7.5], "range_without_RPBE": [7.6, 6.3, 5.4]}}, "in_rev-vdW-DF2": {"bonded": "Al to 2 Al and 2 Rh; H to 1 Rh (×2)", "bonds_to_the_slab_Å": {"Al1–Rh(s)": [2.41, 2.41], "Al1–Al(s)": [2.93, 2.95], "H3–Rh(s)": [1.65], "H4–Rh(s)": [1.65]}, "own_bonds_Å": {"Al1–F2": 1.65, "Al1–H3": 2.02, "Al1–H4": 2.02}, "bader_charge_e": 0.68, "bader_charges_e": {"Al1": 2.07, "F2": -0.86, "H3": -0.26, "H4": -0.26}, "work_function_eV": {"clean": 5.05, "with_it": 5.31}, "d_band_centre_of_the_bonded_atoms_when_clean_eV": -1.61, "largest_move_of_a_slab_atom_Å": 0.19, "wavenumbers_cm-1": "48 103 144 200 220 244 245 538 549 840 1746 1754", "poses_and_their_eV_above_it_on_the_structures_mesh": [["Al to 2 Al and 2 Rh; H to 1 Rh (×2)", 0.0], ["Al to 2 Al and 2 Rh; F to 1 Al; H to 1 Rh", 0.27]], "structure_Å": "Al1 0.00 0.00 1.86; F2 -0.01 0.00 3.52; H3 -1.19 -1.61 1.57; H4 1.13 1.65 1.58; Al(s) 1.80 -1.27 -0.08; Al(s) -1.81 1.28 -0.08; Rh(s) 0.87 1.25 0.00; Rh(s) -0.89 -1.24 0.00"}, "run_times": ["a search for a fragment's poses with the learned potential PET-MAD (68 atoms): 103 s on 16 vCPUs (AMD EPYC).", "relaxations with a learned potential, and not DFT (68 atoms): 12 s on one shared H100.", "rev-vdW-DF2 relaxation of a slab, 3 runs (64 to 68 atoms): 21 to 51 s each on 16 vCPUs (AMD EPYC, Intel Xeon).", "rev-vdW-DF2 single point on a slab, with a search for lower electronic states, 3 runs (64 to 68 atoms): 12 to 785 s each on 16 vCPUs (AMD EPYC, Intel Xeon).", "r²SCAN+rVV10 single point on a slab, with a search for lower electronic states, 2 runs (64 to 68 atoms): 55 to 74 s each on 16 vCPUs (AMD EPYC).", "optB88-vdW single point on a slab, with a search for lower electronic states, 2 runs (64 to 68 atoms): 19 to 21 s each on 16 vCPUs (AMD EPYC).", "RPBE single point on a slab, with a search for lower electronic states, 2 runs (64 to 68 atoms): 16 to 24 s each on 16 vCPUs (AMD EPYC).", "rev-vdW-DF2 force constants of an adsorbate by finite differences in the DFT code (68 atoms): 165 s on 16 vCPUs (AMD EPYC)."]}